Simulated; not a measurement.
{"formula": "Zn4Se3S", "space_group": "R3m", "property": "large polarons", "method": {"name": "r²SCAN, by Fröhlich's model and Feynman's solution of it, from the band masses, the Born charges and the vibrations at Γ", "program": "dft", "known_error": "In our tests on six simple semiconductors and halides, the electrons' coupling lay within 20% of the value that follows from measurements in five (listed by Devreese, arXiv:cond-mat/0004497) and was half of it in CuCl (whose measured phonon we took from memory), and holes, edges of d or f bands and compounds of Pb, Bi or Po weren't tested."}, "notes": ["Spin–orbit coupling is left out. Where an edge is made of the levels of Se, other than s levels, it can change that carrier's mass severalfold, and the other values change with the mass.", "Masses are in electron masses, at the polar phonons' energy from each band edge, and α is the Fröhlich coupling. The model leaves out short-range forces, which can trap a carrier whatever its α.", "The remaining notes are on the crystal's structure and ground state.", "The gap in r²SCAN is typically 20 to 30% too narrow, by our tests."], "structure": {"cell": {"a": 3.957, "c": 38.791}, "sites": [["Zn", "3a", 0, 0, 0], ["Zn", "3a", 0, 0, 0.2482], ["Zn", "3a", 0, 0, 0.4966], ["Zn", "3a", 0, 0, 0.7448], ["Se", "3a", 0, 0, 0.3114], ["Se", "3a", 0, 0, 0.5598], ["Se", "3a", 0, 0, 0.8081], ["S", "3a", 0, 0, 0.0602]], "relaxed_in": "r²SCAN", "starting_structure": "a calculated one from the Alexandria database"}, "values": {"electron_frohlich_coupling": 0.423, "electron_polaron_binding_meV": 14, "electron_polaron_mass_m_e": 0.16, "hole_frohlich_coupling": 0.89, "hole_polaron_binding_meV": 30, "hole_polaron_mass_m_e": 0.74, "mean_longitudinal_polar_phonon_meV": 34}, "ground_state": {"method": "r²SCAN", "program": "dft", "energy_above_hull_meV_per_atom": 9, "magnetic_order": "none"}, "notes_on_the_results": {"notes": ["ε∞ is 6.16 and ε₀ is 9.29, and 1/ε∞ − 1/ε₀, as a mean over directions, is 0.0548. The longitudinal polar modes that screen most lie between 29 and 40 meV.", "Electrons, at Γ: the conductivity mass is 0.15, and α uses ⟨√m⟩² = 0.15. Summed over the polar modes, α is 0.42, and with a mean phonon of 34 meV the length √(ħ/2mω) is 27.8 Å. The polaron is bound by 14.3 meV, and its mass is 0.16.", "Holes, at Γ: the conductivity mass is 0.61, and α uses ⟨√m⟩² = 0.65, over 2 bands. Summed over the polar modes, α is 0.89, and with a mean phonon of 34 meV the length √(ħ/2mω) is 13.2 Å. The polaron is bound by 30.2 meV, and its mass is 0.74. With the band's anisotropy, the coupling is taken to add to the polaron's mass as α = 1.04 would in a round band. By direction and band, the masses run from about 0.13 to 3.2 or more, so one mass stands for them only roughly."]}, "run_times": {"this_property": ["r²SCAN DFPT Γ-point phonons, permittivity and Born charges with their ground state (8 atoms, 100 k-points, further k-points of its own for the field's response): 3.2 min on 4 vCPUs (AMD EPYC 7R32).", "r²SCAN single point with band energies (8 atoms, 64 k-points, bands at 56 k-points): 15 s on 4 vCPUs (AMD EPYC).", "Together these used 14 vCPU-minutes."]}}